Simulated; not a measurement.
{"formula": "Zn2CoF6", "space_group": "R3", "property": "spontaneous polarisation and its reversal", "method": {"name": "r²SCAN+U (U = 2.3 eV on Co), with a search for a non-polar structure from which the Berry phase could be followed, at 0 K", "program": "The DFT code, with our own scripts for that search", "known_error": "The error of these figures isn't known, since our tests against measurement counted no such run."}, "notes": ["Of six far references that were found, DFT was given only the two that a learned potential, PET-OMat, chose after relaxing each itself. No value here is the potential's.", "References were sought only in the cell of the crystal's magnetic order. An antipolar order that needs a larger cell wasn't tried, and could lie far lower, even below the crystal.", "The search can miss a real ferroelectric, as in our tests it did NaNO₂, which reverses by turning its groups.", "The remaining notes are on the crystal's structure and ground state.", "In our tests on five chlorides and bromides, the gap in r²SCAN with a U was up to 1.5 eV too narrow. We have tested no fluoride, whose gap may be several eV too narrow.", "r²SCAN+U can choose the wrong magnetic order, or give one to a crystal that really has none."], "caution": "Some of these results are doubtful; see the notes after them.", "values": {"spontaneous_polarisation_μC_per_cm2": null, "switching_barrier_upper_bound_meV_per_atom": null, "polar_well_depth_upper_bound_meV_per_atom": null, "ideal_switching_field_upper_bound_MV_per_cm": null}, "structure": {"cell": {"a": 5.242, "c": 14.018}, "sites": [["Zn", "3a", 0, 0, 0], ["Zn", "3a", 0, 0, 0.2005], ["Co", "3a", 0, 0, 0.5038], ["F", "9b", 0.0005, 0.3474, 0.258], ["F", "9b", 0.0256, 0.6291, 0.7664]], "relaxed_in": "r²SCAN+U (U = 2.3 eV on Co)", "starting_structure": "a calculated one from the Alexandria database"}, "ground_state": {"method": "r²SCAN+U", "program": "dft", "energy_above_hull_meV_per_atom": 72, "magnetic_order": "antiferromagnetic", "kind_of_order_is_decided_in_this_method": false}, "notes_on_the_results": {"notes": ["This run failed a check, so its figures are only in these notes, as calculated, and aren't given as values. The non-polar structure that was found is so distant that, without a firm path to it, it says little of the polar well.", "No polarisation or barrier is given. The reference is a non-polar structure halfway to the reversed crystal, but a point on the way to it couldn't be calculated. Each atom is taken straight to a nearby place of its kind in the reversed copy, so routes on which a group turns far, and most on which layers slide, aren't tried.", "Relaxed with its symmetry held, the reference has space group C2/m, and came out 79.7 meV per atom above the crystal.", "With its own axes and origin, it has a = 7.985 Å, b = 5.927 Å, c = 5.459 Å and beta = 117.89°, with Zn at 2a (0, 0, 0), Zn at 2b (0, 0.5, 0), Co at 2c (0, 0, 0.5), F at 4i (0.2284, 0, 0.9012) and F at 8j (0.0714, 0.2386, 0.2873).", "Another reference, in space group C2/m, lies 189 meV per atom above the crystal. It gives no polarisation, since a point on the way to it couldn't be calculated.", "The lowest reference did relax, but we give no depth for the polar well where a calculation on its route failed or is in doubt.", "The search found only far references, which take a large shear, or a shift of over 1.2 Å for some atom or 0.56 Å as a root mean square. A real crystal may well not switch by so long a route.", "With a U this crystal's electrons have several states, which weren't searched again in the reference. That could therefore lie lower, so its energy, the well's depth and the field aren't given as values. Where a reference slides back into the crystal, it is relaxed again from a symmetric filling of the orbitals, which can leave it tens of meV per atom too high.", "The remaining notes are on the crystal's structure and ground state.", "The magnetic order is undecided, since the lowest states are too close to rank with confidence.", "The gap depends on the order: in r²SCAN+U and on the same k-points, another state, with a net moment of 3.0 μB per formula unit, has a gap that is 0.08 eV narrower."]}, "run_times": {"this_property": ["The learned potential PET-OMat, screening of polarisation-switching paths (18 atoms, 6 paths): 52 s on 4 vCPUs (AMD EPYC).", "r²SCAN+U relaxation, 6 runs (18 atoms, spin-polarised): from 10 s (45 k-points, 2 steps) to 72 s (48 k-points, 14 steps) on 16 vCPUs (AMD EPYC), summing to 3.6 min.", "r²SCAN+U single point with band energies, 4 runs (18 atoms, spin-polarised): from 35 s (196 k-points, bands at 15 k-points) to 58 s (196 k-points, bands at 154 k-points) on 16 vCPUs (AMD EPYC), summing to 3.0 min.", "r²SCAN+U single point with Berry-phase polarisation, with its SCF unconverged, 4 runs (18 atoms, 100 k-points, spin-polarised): 2.5 to 5.2 min each on 16 vCPUs (AMD EPYC), summing to 13 min.", "r²SCAN+U single point with Berry-phase polarisation, 5 runs (18 atoms, 100 k-points, spin-polarised): 15 to 30 s each on 16 vCPUs (AMD EPYC), summing to 2.1 min.", "Together these used 5.9 vCPU-hours."]}}